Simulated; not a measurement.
{"material": "amorphous As₃₉Ge₆Te₅₅", "nominal_atomic_percent": {"As": 39.0, "Ge": 6.0, "Te": 55.0}, "how_its_cells_were_made": "A learned potential (a NEP) cooled 6 melts of about 100 atoms (starting temperature 1200 K) at 0.7 K/ps, under 0.3 GPa, and another, PET-MAD, annealed them. VASP, in r²SCAN+rVV10 without spin, then relaxed each glass's atoms and volume at 0 K. The melts were cooled under a load, which was chosen to bring six trial glasses near their measured densities. So fast a quench leaves more disorder than a real glass has, and the composition may really crystallise or unmix.", "cells": 6, "density": {"method": "The volume that VASP's r²SCAN+rVV10 gave after the learned potential's quench.", "known_error": "It was about 4% under the measured density in 32 chalcogenide glasses and films.", "g_per_cm3": 5.34}, "thermal_conductivity": {"method": "Calculated by the harmonic theory of Allen and Feldman, in r²SCAN+rVV10 without spin, by our plane-wave PAW DFT code. That relaxed each cell's atoms again at its volume, to 0.003 eV/Å, and found its force constants by perturbation theory, at 300 eV and Γ. They were interpolated to 4×4×4 wavevectors, with the long-ranged forces of the Born charges. Those forces are left out in cells 1, 3, 4 and 6, and the levels there are smeared by 0.05 eV. A mode's diffusivity sums its couplings to the others by the heat flux, and we gave that sum's delta function a Gaussian's standard deviation of 0.3 to 0.32 meV, which is four spacings of the lower half of the modes. The modes have Bose–Einstein statistics, and the structure is frozen at every temperature. Anharmonicity, the long free paths of sound waves, any electrons' heat and a film's interfaces are left out.", "known_error": "It usually reads low, and it failed its check on changes. For about 35 chalcogenide glasses and films at room temperature, it gave a median of about 0.75 of the measured value, and 0.6 to 1.15 for eight in ten. Most bulk selenides read about 0.7, as did Ge₂Sb₂Te₅, the best-measured film, while one laboratory's films and two Te-rich glasses mostly read high. It followed the changes among bulk Ge–Ga–Se glasses, but among like tellurides it did worse than assuming none. Other temperatures are unchecked, and many such glasses soften or crystallise below 600 K.", "numerical_tests": "In tests on about ten chalcogenide cells, another k-point moved the value at 300 K by up to 4%, and the recommended 500 eV by about 1% at most. Leaving out the Born charges' forces lowered it by 2 to 6%. VASP's force constants, with our own sum, gave 7% more in one cell. Twice the atoms moved GeSe₂'s by −1 ± 3%.", "cautions": ["Some of these results are doubtful; see the notes after them."], "at_300_k_w_per_m_k": 0.13, "its_standard_error_over_the_cells": 0.005, "by_cell_at_300_k_w_per_m_k": {"1": 0.136, "2": 0.12, "3": 0.151, "4": 0.118, "5": 0.12, "6": 0.135}, "thermal_diffusivity_at_300_k_mm2_per_s": 0.105, "by_temperature_w_per_m_k": {"100 K": 0.122, "150 K": 0.127, "200 K": 0.129, "250 K": 0.13, "300 K": 0.13, "400 K": 0.131, "500 K": 0.131, "600 K": 0.131}, "notes_on_the_results": {"cautions": ["In cell 4, some interpolated modes away from Γ are imaginary, and are left out.", "Cell 3: Its response to a field was very uneven, or off by over 10% by the program's estimate, so it was run again without the field."]}}, "minimum_thermal_conductivity": {"method": "Cahill and Pohl's formula, for comparison, with the speeds of sound from Voigt's averages of VASP's r²SCAN+rVV10 elastic constants. For those a learned potential proposed how the ions follow a strain.", "known_error": "It reads high. For about 35 chalcogenides, the value at 300 K was a median 1.3 times the measured one, and 1.1 to 2.1 for eight in ten. Such cells' Young's moduli average about 14% under the measured ones, so the speeds are probably a little low.", "longitudinal_and_transverse_speeds_km_per_s": [2.26, 1.22], "at_300_k_w_per_m_k": 0.25, "at_high_temperature_w_per_m_k": 0.26}, "thermodynamics": {"method": "Our harmonic sums over the same r²SCAN+rVV10 modes of our DFT code, at constant volume.", "known_error": "They weren't checked against measurements. They leave out anharmonicity, expansion, the glass transition and the configurational entropy.", "heat_capacity_j_per_g_k": {"100 K": 0.186, "150 K": 0.211, "200 K": 0.223, "250 K": 0.229, "300 K": 0.232, "400 K": 0.236, "500 K": 0.237, "600 K": 0.238}, "vibrational_entropy_at_300_k_j_per_k_and_mole_of_atoms": 46.0, "zero_point_energy_mev_per_atom": 21.5}, "vibrations": {"method": "Our sums over the same harmonic r²SCAN+rVV10 modes and Allen–Feldman diffusivities of our DFT code, with the cells pooled. A participation ratio is 1 where all atoms share a mode's energy equally.", "known_error": "They weren't checked against measurements. In four cells of various glasses, VASP's wavenumbers agreed within about 5 cm⁻¹ (root mean square). So small a cell describes the lowest band poorly, and overstates a localised mode's participation ratio.", "columns": ["per cent of the modes", "their mean diffusivity in mm²/s", "per cent of the conductivity at 300 K", "their mean participation ratio at Γ", "per cent of the infrared intensity at Γ, by the Born charges of cells 2 and 5"], "by_wavenumber_per_cm": {"0 to 20": [3.3, 0.436, 14.3, 0.37, 0.8], "20 to 40": [11.2, 0.256, 28.3, 0.44, 4.5], "40 to 60": [14.1, 0.173, 24.0, 0.43, 7.0], "60 to 80": [13.9, 0.127, 17.3, 0.43, 10.9], "80 to 100": [10.6, 0.081, 8.4, 0.37, 8.5], "100 to 120": [5.3, 0.036, 1.9, 0.21, 8.0], "120 to 140": [3.8, 0.02, 0.7, 0.1, 9.0], "140 to 160": [4.3, 0.015, 0.6, 0.09, 11.1], "160 to 180": [6.3, 0.018, 1.1, 0.1, 12.0], "180 to 200": [9.9, 0.02, 1.9, 0.13, 11.2], "200 to 220": [8.2, 0.015, 1.1, 0.12, 7.5], "220 to 240": [5.9, 0.008, 0.4, 0.07, 7.2], "240 to 260": [2.9, 0.004, 0.1, 0.05, 1.8], "260 to 280": [0.3, 0.001, 0.0, 0.03, 0.4]}}, "run_times": ["r²SCAN+rVV10 relaxation, perturbation theory and Allen–Feldman sums in our DFT code, 4 runs (98 to 102 atoms): 928 to 3,086 s each on 16 vCPUs (AMD EPYC).", "r²SCAN+rVV10 relaxation, perturbation theory with a field and Allen–Feldman sums in our DFT code, 3 runs (98 to 102 atoms): 1,026 to 3,094 s each on 16 vCPUs (AMD EPYC)."]}